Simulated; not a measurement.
{"formula": "Cu4O(PO4)2", "space_group": "Pnma", "property": "lattice thermal conductivity", "of": {"temperature_K": 300}, "method": {"name": "the phonons' Boltzmann equation with three-phonon, four-phonon and isotope scattering but none by spins, and wave-like tunnelling between branches, on forces from r²SCAN", "program": "The DFT code, phono3py 4.13 and FourPhonon 1.3, with our own scripts for the force constants", "known_error": "In our test of r²SCAN near 300 K on 7 crystals with such strongly damped phonons, it was typically a factor of 1.4 from the measured value, and mostly too low. None of those was a metal or a magnet, or held hydrogen."}, "notes": ["The crystal is taken as perfectly ordered, and any mixing of its elements on one kind of site, as in a solid solution, would usually lower the conductivity, and greatly if their masses differ widely.", "The conductivity is a mean over directions, for the perfect lattice as it is at 0 K, whether or not that survives to this temperature.", "The force constants were fitted to the forces in 36 randomly displaced supercells, with Born charges found by perturbation theory with PBEsol+U, on the crystal as relaxed in that, with a U of 7 eV on Cu.", "The strongest bonds set the cubic forces' share, which says little of a loosely held atom.", "The carriers' medians are weighted by the heat that each mode carries, and that of the free path needn't be the product of the other two. These medians follow whichever modes still carry the heat, so more scattering can raise them.", "Branches are counted from the lowest at each wavevector.", "The phonons' mesh has 75 wavevectors, and a listed mode's share of the heat is that of all its equivalent wavevectors together. The modes nearest Γ also stand for the longer waves that the mesh misses, so their shares, and those of the lowest frequencies, depend on the mesh. The four-phonon rates are sampled at random, so the lifetime and share of a mode that is scattered mostly that way can be far off.", "Tunnelling between branches is in the conductivity, and is left out of the shares of the heat and of the medians.", "An element's sites are numbered in the order in which the structure lists them.", "The heat capacity and the diffusivity too are the vibrations' alone.", "Wavevectors q are in the reciprocal axes of the conventional cell.", "The remaining notes are on the crystal's structure and ground state.", "r²SCAN can choose the wrong magnetic order, or give one to a crystal that really has none."], "caution": "Some of these results are doubtful; see the notes after them.", "values": {"conductivity_W_per_m_K": 1.3, "conductivity_by_axis_W_per_m_K": {"a": 1.8, "b": 1.2, "c": 0.92}, "isotopically_pure_conductivity_W_per_m_K": 1.3, "conductivity_in_100_nm_grains_W_per_m_K": 1.1, "conductivity_by_axis_within_one_100_nm_grain_W_per_m_K": {"a": 1.6, "b": 1.1, "c": 0.77}, "frequency_below_which_heat_is_carried_in_100_nm_grains_cm-1": {"50%": 45, "90%": 267}, "percent_of_heat_by_the_lowest_three_branches_in_100_nm_grains": 57, "lattice_thermal_diffusivity_mm2_per_s": 0.51, "isochoric_heat_capacity_MJ_per_m3_K": 2.54, "heat_carriers": {"median_free_path_nm": 14, "median_speed_km_per_s": 2.5, "median_lifetime_ps": 5.2, "percent_of_heat_capacity_that_carries_half_the_heat": 0.28}, "frequency_below_which_heat_is_carried_cm-1": {"50%": 39, "90%": 224}, "percent_of_heat_by_frequency_cm-1": {"0 to 50": 65, "50 to 100": 14, "100 to 150": 6, "150 to 200": 3, "200 to 250": 2, "250 to 300": 3, "300 to 350": 1, "350 to 400": 0, "400 to 450": 0, "450 to 500": 1, "over 500": 4}, "percent_of_heat_by_branch": {"1": 28, "2": 32, "3": 5, "4": 7, "5": 1, "6": 1, "7 to 180": 26}, "modes_that_carry_the_most_heat": [{"branch": 2, "at": "q = (1/5, 0, 0)", "equivalent_wavevectors": 2, "frequency_cm-1": 30, "speed_km_per_s": 3.6, "lifetime_ps": 29, "percent_of_heat": 13.3}, {"branch": 2, "at": "q = (0, 0, 1/3)", "equivalent_wavevectors": 2, "frequency_cm-1": 24, "speed_km_per_s": 2.8, "lifetime_ps": 24, "percent_of_heat": 7.3}, {"branch": 2, "at": "q = (0, 1/5, 0)", "equivalent_wavevectors": 2, "frequency_cm-1": 39, "speed_km_per_s": 3.5, "lifetime_ps": 9.2, "percent_of_heat": 5.8}, {"branch": 4, "at": "q = (0, 0, 1/3)", "equivalent_wavevectors": 2, "frequency_cm-1": 41, "speed_km_per_s": 4.3, "lifetime_ps": 6.8, "percent_of_heat": 4.7}, {"branch": 1, "at": "q = (0, 1/5, 0)", "equivalent_wavevectors": 2, "frequency_cm-1": 24, "speed_km_per_s": 2.4, "lifetime_ps": 15, "percent_of_heat": 4.4}, {"branch": 1, "at": "q = (1/5, 0, 1/3)", "equivalent_wavevectors": 4, "frequency_cm-1": 36, "speed_km_per_s": 3.0, "lifetime_ps": 6.5, "percent_of_heat": 4.0}, {"branch": 1, "at": "q = (0, 0, 1/3)", "equivalent_wavevectors": 2, "frequency_cm-1": 20, "speed_km_per_s": 2.3, "lifetime_ps": 18, "percent_of_heat": 3.7}, {"branch": 1, "at": "q = (1/5, 1/5, 1/3)", "equivalent_wavevectors": 8, "frequency_cm-1": 39, "speed_km_per_s": 2.4, "lifetime_ps": 4.6, "percent_of_heat": 3.4}], "heat_capacity_weighted_anharmonic_linewidth_percent_of_frequency": 6.8, "cubic_forces_at_classical_thermal_displacements_percent_of_harmonic": 15, "four_phonon_percent_of_heat_carrying_phonons_scattering": 23, "tunnelling_percent_of_conductivity": 43}, "structure": {"cell": {"a": 8.083, "b": 6.243, "c": 13.493}, "sites": [["Cu", "4c", 0.0688, 0.25, 0.0876], ["Cu", "4c", 0.357, 0.25, 0.9454], ["Cu", "8d", 0.1454, 0.0051, 0.6575], ["P", "4c", 0.1554, 0.25, 0.4175], ["P", "4c", 0.4984, 0.25, 0.6571], ["O", "4c", 0.0909, 0.25, 0.5266], ["O", "4c", 0.0986, 0.25, 0.7439], ["O", "4c", 0.121, 0.25, 0.9296], ["O", "4c", 0.3009, 0.25, 0.0898], ["O", "4c", 0.3405, 0.25, 0.4182], ["O", "8d", 0.0913, 0.0452, 0.3643], ["O", "8d", 0.1106, 0.5484, 0.152]], "relaxed_in": "r²SCAN", "starting_structure": "a calculated one from the Materials Project"}, "ground_state": {"method": "r²SCAN", "program": "dft", "energy_above_hull_meV_per_atom": 7, "magnetic_order": "ferrimagnetic"}, "notes_on_the_results": {"notes": ["The forces are those of the ferrimagnetic state that was calculated, at 0 K. Its spins then have less symmetry than the crystal, so the fit averages the force constants over their domains, and misses the harmonic forces by 0.4%. Heat that the spins carry is left out, and so is their scattering of phonons. That scattering would lower the lattice's part, above all where the spins are disordered. In our test at 300 K, MnF₂, MnO and MnTe, and NiO and Fe₂O₃ with a U, came out at 0.7 to 1.4 times their measured conductivities, but Cr₂O₃ at 3.4 times.", "The conductivity would be 21% higher without four-phonon scattering, and unchanged in the relaxation-time approximation.", "Our own correction for the longest sound waves, which phono3py's mesh samples poorly, gives 14% of the conductivity.", "The grains' walls are taken to scatter every phonon. The conductivity in grains includes 0.56 W/(m K) of tunnelling, which was calculated again with the walls' scattering added to the modes' widths. The values by axis within one grain include tunnelling.", "Tunnelling isn't calculated again for the mean values without four-phonon scattering and with one isotope of each element, but is held at 0.56 W/(m K).", "By the fitted force constants, the lowest optical mode at Γ is 44 cm⁻¹, moving the atoms mostly along b, with 75% of its kinetic energy on Cu (33% on Cu2 and 27% on Cu3) and 18% on O; and the lowest mode of the waves that double the cell, at q = (0, 0, 1/2), is 29 cm⁻¹, moving the atoms mostly along b, with 58% of its kinetic energy on Cu (26% on Cu3 and 18% on Cu2), 29% on O and 13% on P. Under 40 cm⁻¹ the fit can be off by tens of cm⁻¹, and can hide a weak instability. A mode can be low because its atoms are heavy, so these shares needn't show which atom is held most loosely.", "At 300 K its phonons are strongly damped. Heat then also shifts their frequencies, which is left out, and can change the value by a third or more.", "A separate calculation of its harmonic spectrum, by frozen waves, found no imaginary mode at its own wavevectors.", "The remaining notes are on the crystal's structure and ground state.", "Its opposed Cu moments are equal, as in an antiferromagnet, and it counts as ferrimagnetic only because the cell that was calculated lacks the symmetry that relates their sites in the structure that is given.", "In its magnetic order, a distortion shifts atoms by up to 0.04 Å, which is averaged out in the structure that is given.", "Without a U, the gap in r²SCAN of a compound with moments on an open d shell can be several times too narrow."]}, "run_times": {"this_property": ["Drawing of randomly displaced supercells: 7 s on 4 vCPUs (AMD EPYC).", "r²SCAN single point, 40 runs (spin-polarised): from 39 s (180 atoms, 3 k-points) to 4.8 min (240 atoms, 4 k-points) on 16 vCPUs, summing to 98 min.", "PBEsol+U single point, 3 runs (60 atoms, spin-polarised): from 20 s (18 k-points) to 3.0 min (60 k-points) on 16 vCPUs, summing to 3.7 min.", "PBEsol+U search for the lowest filling of the orbitals (60 atoms, 4 k-points, spin-polarised, light settings): 3.5 min on 4 vCPUs (Intel Xeon).", "PBEsol+U relaxation (60 atoms, 18 k-points, spin-polarised, 7 steps): 3.6 min on 16 vCPUs (Intel Xeon).", "PBEsol+U single point with band energies, 3 runs (60 atoms, 60 k-points, spin-polarised): from 99 s (bands at 30 k-points) to 5.2 min (bands at 65 k-points) on 16 vCPUs, summing to 11 min.", "PBEsol+U DFPT permittivity and Born charges with their ground state (60 atoms, 24 k-points, further k-points of its own for the field's response, spin-polarised): 6.3 min on 16 vCPUs (AMD EPYC).", "phono3py and FourPhonon, phonon Boltzmann transport with three-phonon scattering and randomly sampled four-phonon processes, after a fit of force constants to given forces (60 atoms, 75 three-phonon q-points): 22 min on 16 vCPUs (AMD EPYC).", "Together these used 39 vCPU-hours."]}}